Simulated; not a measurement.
{"formula": "HfZrTiNi4As4", "space_group": "Pm", "property": "plasma frequency and Fermi velocity", "method": {"name": "r²SCAN", "program": "The DFT code and BoltzTraP2 26.3.1", "known_error": "In our tests on 28 metals, its plasma frequencies missed the measured ones by 13% in the median and were mostly too high, most of all in the magnets Fe and FeSn, at 1.7 and 2.6 times the measured."}, "notes": ["BoltzTraP2 interpolated the bands from 819 irreducible k-points. The sums over the Fermi surface are at 300 K, without spin–orbit coupling. The plasma frequency is Drude's, unscreened. All electrons are taken to have one mean free path λ, which isn't calculated. Correlations that make electrons heavier are left out."], "caution": "Some of these results are doubtful; see the notes after them.", "values": {"plasma_frequency_eV": 1.14, "rms_fermi_velocity_1e5_m_per_s": 2.07, "resistivity_times_mean_free_path_1e-16_ohm_m2": 84.2, "lowest_plasma_frequency_eV": 0.93, "highest_plasma_frequency_eV": 1.24, "resistivity_times_mean_free_path_along_best_axis_1e-16_ohm_m2": 66.1, "resistivity_times_mean_free_path_along_worst_axis_1e-16_ohm_m2": 128}, "structure": {"cell": {"a": 6.399, "b": 3.75, "c": 7.114, "beta": 90.16}, "sites": [["Hf", "1a", 0, 0, 0], ["Zr", "1a", 0.4945, 0, 0.1448], ["Ti", "1b", 0.9495, 0.5, 0.6284], ["Ni", "1a", 0.0866, 0, 0.3802], ["Ni", "1a", 0.6064, 0, 0.7607], ["Ni", "1b", 0.3175, 0.5, 0.8753], ["Ni", "1b", 0.8354, 0.5, 0.2592], ["As", "1a", 0.2372, 0, 0.6824], ["As", "1a", 0.7178, 0, 0.4516], ["As", "1b", 0.21, 0.5, 0.2166], ["As", "1b", 0.705, 0.5, 0.9331]], "relaxed_in": "r²SCAN", "starting_structure": "a calculated one from the Open Quantum Materials Database"}, "ground_state": {"method": "r²SCAN", "program": "dft", "energy_above_hull_meV_per_atom": 34, "magnetic_order": "none"}, "notes_on_the_results": {"notes": ["The plasma frequency is 1.24 eV along b, 1.23 at 13° from [101] and 0.93 at 19° from [10−1], with a root mean square of 1.14. On their own k-mesh, these sums have 0.18 states per eV and atom at the Fermi level.", "The resistivity times λ is 66.1 × 10⁻¹⁶ Ω m² along b, 78.6 at 14° from [101] and 128 at 21° from [10−1], with a harmonic mean of 84.2.", "In this method it has few carriers, whose number rests on a slight overlap of the bands, so these figures are only rough."]}, "run_times": {"this_property": ["r²SCAN single point with band energies, 5 runs (11 atoms, 252 k-points): from 20 s (bands at 130 k-points) to 47 s (bands at 320 k-points) on 16 vCPUs, summing to 3.1 min.", "BoltzTraP2, band interpolation and Boltzmann transport, 3 runs (11 atoms, 4 bands): from 3 s (130 irreducible k-points) to 5 s (819 irreducible k-points) on 4 vCPUs (AMD EPYC), summing to 11 s.", "Together these used 50 vCPU-minutes."]}}